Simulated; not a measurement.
{"formula": "Tl2Pt2O7", "space_group": "Fd-3m", "property": "Seebeck coefficient against doping and temperature", "of": {"carriers": "holes"}, "method": {"name": "Boltzmann equation at a constant relaxation time, on HSE06's bands with spin–orbit coupling, as our own script fitted them to its levels and r²SCAN's", "program": "The DFT code and BoltzTraP2 26.3.1", "known_error": "In our tests on 16 doped crystals with gaps under 1 eV in r²SCAN, it missed 66 measured coefficients by 20 μV/K in the median, and nine in ten by under 70."}, "notes": ["BoltzTraP2 interpolated the bands from 30 k-points that symmetry leaves distinct, and misses further points near the edges by about 1 meV.", "Each mass is that of one parabolic band with as many holes and the same conductivity or Seebeck coefficient.", "While one sign of carrier conducts, the coefficient depends on how the relaxation time changes with energy, and not on its length. The second set of values has scattering in proportion to the density of states, which in doped crystals missed measurements by more, nearly always falling short, and sometimes had the wrong sign.", "The highest power factor is sought among the dopings of 10¹⁷ to 10²¹ per cm³ that give the coefficient the carriers' own sign, and leave the Fermi level within 0.5 eV of the gap.", "Doping only moves the Fermi level in the static crystal's bands, which is crude at 10²¹ per cm³. Phonon drag and polarons are left out, and whether the crystal can be so doped or so heated isn't calculated.", "The remaining notes are on the crystal's structure and ground state.", "With spin–orbit coupling a gap in r²SCAN is usually too narrow, so it needn't be nearer the real one than the gap without."], "caution": "Some of these results are doubtful; see the notes after them.", "values": {"net_doping_per_cm3": [1e+18, 1e+19, 1e+20, 1e+21], "seebeck_coefficient_microvolt_per_K": {"300 K": [528, 332, 152, 48], "600 K": [627, 429, 238, 94], "900 K": [691, 494, 300, 135]}, "seebeck_coefficient_with_scattering_by_density_of_states_microvolt_per_K": {"300 K": [471, 276, 104, 12], "600 K": [562, 364, 175, 29], "900 K": [617, 419, 225, 56]}, "conductivity_over_relaxation_time_1e18_per_ohm_m_s": {"300 K": [0.02, 0.2, 1.9, 14], "600 K": [0.017, 0.17, 1.7, 13], "900 K": [0.015, 0.15, 1.4, 11]}, "undoped_seebeck_coefficient_microvolt_per_K": {"900 K": -570}, "undoped_seebeck_coefficient_with_scattering_by_density_of_states_microvolt_per_K": {"900 K": -916}, "undoped_conductivity_over_relaxation_time_1e18_per_ohm_m_s": {"900 K": 0.00012}, "undoped_carriers_of_each_sign_per_cm3": {"900 K": 1900000000000000.0}, "fermi_level_below_the_valence_band_top_eV": {"300 K": [-0.09, -0.03, 0.05, 0.22], "600 K": [-0.25, -0.13, 0.0, 0.2], "900 K": [-0.43, -0.25, -0.07, 0.17]}, "conductivity_mass_in_electron_masses": {"300 K": [1.4, 1.4, 1.5, 2.0], "600 K": [1.6, 1.6, 1.7, 2.1], "900 K": [1.9, 1.9, 2.0, 2.5]}, "seebeck_mass_in_electron_masses": {"300 K": [1.3, 1.3, 1.3, 1.6], "600 K": [1.4, 1.4, 1.4, 1.7], "900 K": [1.5, 1.5, 1.6, 1.8]}, "highest_power_factor_over_relaxation_time_1e10_W_per_m_K2_s": {"300 K": 4.4, "600 K": 12, "900 K": 21}, "doping_at_that_power_factor_per_cm3": {"300 K": 1e+20, "600 K": 5e+20, "900 K": 9e+20}, "seebeck_coefficient_at_that_power_factor_microvolt_per_K": {"300 K": 137, "600 K": 130, "900 K": 144}, "gap_of_these_bands_eV": 1.7}, "structure": {"origin_choice": 2, "cell": {"a": 10.188}, "sites": [["Tl", "16c", 0, 0, 0], ["Pt", "16d", 0.5, 0.5, 0.5], ["O", "8a", 0.125, 0.125, 0.125], ["O", "48f", 0.4153, 0.125, 0.125]], "relaxed_in": "r²SCAN", "starting_structure": "a calculated one from the Materials Project"}, "ground_state": {"method": "r²SCAN", "program": "dft", "energy_above_hull_meV_per_atom": 0, "magnetic_order": "none"}, "notes_on_the_results": {"notes": ["The bands are r²SCAN's, corrected by a fit to HSE06's own levels at 29 k-points. Near the edges the fit misses a point that is left out of it by about 1 meV, on average.", "The bands have a gap of 1.70 eV, against a gap of 0.85 eV in r²SCAN with spin–orbit coupling.", "Within 0.3 eV of their top, the valence bands have maxima at Γ (one valley).", "The undoped values hang on the gap, and the coefficient above all on the assumption that electrons and holes have the same relaxation time. At 900 K they hold only for a perfect crystal, since a real one's defects can outnumber so few carriers. At 900 K the coefficient can be tens of μV/K off, since the sums count no state over 18 kT from the Fermi level. At 300 and 600 K the gap is too wide for the sums to give them.", "The remaining notes are on the crystal's structure and ground state.", "In our tests on compounds of Rh, Ir, Pd, Pt or Au with oxygen or a halogen, so narrow a gap in r²SCAN was typically 45 to 65% narrower than HSE06's, which may itself be too wide."]}, "run_times": {"this_property": ["r²SCAN+SOC single point with band energies, 5 runs (22 atoms, 4×4×4 k-mesh): from 8 s (bands at 3 k-points) to 20 s (bands at 34 k-points) on 16 vCPUs (AMD EPYC), summing to 61 s.", "Gaussian-process model of a hybrid's correction to the bands, 3 runs: 1 s each on 4 vCPUs (AMD EPYC), summing to 3 s.", "HSE06+SOC single point with band energies, 3 runs (22 atoms, 16 k-points, light settings): from 51 s to 60 s (both of those: bands at 9 k-points) on 32 vCPUs (AMD EPYC), summing to 2.8 min.", "BoltzTraP2, band interpolation and Boltzmann transport (22 atoms, 8 bands, 30 irreducible k-points): 4 s on 4 vCPUs (AMD EPYC).", "BoltzTraP2, band interpolation and search for valleys (22 atoms, 8 bands, 30 irreducible k-points): 2 s on 4 vCPUs (AMD EPYC).", "Together these used 1.8 vCPU-hours."]}}